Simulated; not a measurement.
{"formula": "SrZnVF6", "space_group": "P312", "property": "lattice thermal conductivity", "of": {"temperature_K": 600}, "method": {"name": "the phonons' Boltzmann equation with three-phonon, four-phonon and isotope scattering but none by spins, and wave-like tunnelling between branches, on forces from r²SCAN+U", "program": "The DFT code, phono3py 4.13 and FourPhonon 1.3, with our own scripts for the force constants", "known_error": "In our tests near 300 K, some in PBEsol, crystals that were too anharmonic for this method or had imaginary modes came out at 0.3 to 4 times the measured value."}, "notes": ["The crystal is taken as perfectly ordered, and any mixing of its elements on one kind of site, as in a solid solution, would usually lower the conductivity, and greatly if their masses differ widely.", "The forces are those of the ferromagnetic state that was calculated, at 0 K. Heat that the spins carry is left out, and so is their scattering of phonons. That scattering would lower the lattice's part, above all where the spins are disordered. In our test at 300 K, MnF₂, MnO and MnTe, and NiO and Fe₂O₃ with a U, came out at 0.7 to 1.4 times their measured conductivities, but Cr₂O₃ at 3.4 times.", "Wavevectors q are in the reciprocal axes of the conventional cell.", "The remaining notes are on the crystal's structure and ground state.", "In our tests on five chlorides and bromides, the gap in r²SCAN with a U was up to 1.5 eV too narrow. We have tested no fluoride, whose gap may be several eV too narrow.", "r²SCAN+U can choose the wrong magnetic order, or give one to a crystal that really has none."], "caution": "Some of these results are doubtful; see the notes after them.", "values": {"conductivity_W_per_m_K": null}, "structure": {"cell": {"a": 5.391, "c": 5.187}, "sites": [["Sr", "1a", 0, 0, 0], ["Zn", "1d", "1/3", "2/3", 0.5], ["V", "1f", "2/3", "1/3", 0.5], ["F", "6l", 0.007, 0.3628, 0.2852]], "relaxed_in": "r²SCAN+U (U = 1 eV on V)", "starting_structure": "a calculated one from the Alexandria database"}, "ground_state": {"method": "r²SCAN+U", "program": "dft", "energy_above_hull_meV_per_atom": 32, "magnetic_order": "ferromagnetic", "kind_of_order_is_decided_in_this_method": false}, "notes_on_the_results": {"notes": ["The conductivity isn't settled, since in displacements as large as thermal motion's at 600 K the cubic forces are 35.0% of the harmonic ones, and we trust force constants of the lattice at rest only up to 30%. Its phonons' widths are on average 7.9% of their frequencies. The fitted force constants give no imaginary phonon.", "The solution itself came to 1.76 W/(m K), as a mean over directions. That and the figures below may be far off, and count as no values. In our tests, crystals that were too anharmonic mostly came out at 0.4 to 0.9 times their measured conductivities, but CuI at 4 times. The force constants were fitted to the forces in 158 randomly displaced supercells, with Born charges found by perturbation theory with PBEsol+U, on the crystal as relaxed in that, with a U of 2.4 eV on V.", "By direction, the solution came to 1.85 W/(m K) in the plane of a and b, and 1.58 along c.", "The heat capacity is 2.75 MJ/(m³ K). In displacements as large as classical thermal motion's, the cubic forces are 35% of the harmonic ones. The strongest bonds set that figure, which says little of a loosely held atom. Over all the modes, most of which carry little heat, the phonons' widths are on average 7.9% of their frequencies. Four-phonon collisions make 19% of the scattering of those that carry the heat.", "Half of the heat is carried by phonons below 50 cm⁻¹, and nine tenths below 126, in a spectrum that reaches 485 and whose widest gap runs from 283 to 329. Half is carried by free paths of over 7.9 nm, in modes that hold 0.93% of the heat capacity. Half is carried by phonons that are faster than 2.4 km/s, and half by those that live longer than 3.0 ps. These medians follow whichever modes still carry the heat, so more scattering can raise them.", "By frequency, in steps of 20 cm⁻¹ from zero, the shares of the heat are 9, 29, 25, 14, 8, 5, 3, 2, 1 and 1%, with 5% above 200. By branch, counted from the lowest at each wavevector, the first 6 carry 27, 30, 23, 4, 3 and 2%, and the other 21 together 10%.", "These are the 8 modes with the largest shares of the heat on this mesh of 1,331 wavevectors, each with its number of equivalent wavevectors, its frequency, speed and lifetime, and their joint share: branch 3 at q = (1/11, 0, 0), ×6, 34 cm⁻¹, 5.1 km/s, 11 ps, 5.6%; branch 1 at q = (1/11, 0, 1/11), ×12, 18 cm⁻¹, 2.3 km/s, 26 ps, 4.9%; branch 2 at q = (1/11, 0, 1/11), ×12, 22 cm⁻¹, 3.2 km/s, 13 ps, 4.7%; branch 3 at q = (1/11, 0, 1/11), ×12, 45 cm⁻¹, 4.8 km/s, 4.6 ps, 3.7%; branch 2 at q = (1/11, 0, 0), ×6, 21 cm⁻¹, 3.1 km/s, 17 ps, 3.3%; branch 2 at q = (2/11, 0, 1/11), ×12, 38 cm⁻¹, 3.2 km/s, 6.5 ps, 1.8%; branch 1 at q = (1/11, 0, 0), ×6, 13 cm⁻¹, 2.0 km/s, 22 ps, 1.8%; branch 2 at q = (1/11, 0, 2/11), ×12, 38 cm⁻¹, 3.5 km/s, 4.7 ps, 1.6%. The modes nearest Γ also stand for the longer waves that the mesh misses, so their shares, and those of the lowest frequencies, depend on the mesh. The four-phonon rates are sampled at random, so the lifetime and share of a mode that is scattered mostly that way can be far off.", "It would be 18% higher without four-phonon scattering, the same with one isotope of each element, and the same by relaxation times. Tunnelling between modes gives 27% of it, or 0.48 W/(m K), which is left out of the shares of the heat above. Our own correction for the longest sound waves, which phono3py's mesh samples poorly, gives 8% of the conductivity. In grains of 100 nm, whose walls scatter every phonon, it is 1.57 W/(m K), or 89% as much. That includes 0.48 W/(m K) of tunnelling, which was calculated again with the walls' scattering added to the modes' widths. Of the heat in those grains, tunnelling aside, half is carried below 56 cm⁻¹ and nine tenths below 136, and the lowest three branches carry 77%. With tunnelling, the conductivity within such a grain is 1.64 W/(m K) along a, 1.64 along b and 1.42 along c. Tunnelling isn't calculated again for the mean values without four-phonon scattering and with one isotope of each element, but is held at 0.48 W/(m K).", "By the fitted force constants, the lowest optical mode at Γ is 92 cm⁻¹, with 67% of its kinetic energy on F and 32% on Sr; and the lowest mode of the waves that double the cell, at L, is 33 cm⁻¹, moving the atoms mostly perpendicular to c, with 42% of its kinetic energy on Sr, 31% on F, 17% on Zn and 10% on V. Under 40 cm⁻¹ the fit can be off by tens of cm⁻¹, and can hide a weak instability. A mode can be low because its atoms are heavy, so these shares needn't show which atom is held most loosely.", "At 600 K its phonons are strongly damped. Heat then also shifts their frequencies, which is left out, and can change the value by a third or more.", "A separate calculation of its harmonic spectrum, by frozen waves, found no imaginary mode at its own wavevectors.", "The remaining notes are on the crystal's structure and ground state.", "The magnetic order is undecided, since the lowest states are too close to rank with confidence.", "The gap depends on the order: in r²SCAN+U and on the same k-points, another state, with opposed spins and no net moment, has a gap that is 0.09 eV wider."]}, "run_times": {"this_property": ["Drawing of randomly displaced supercells: 2 s on 4 vCPUs (AMD EPYC).", "r²SCAN+U single point, 160 runs (spin-polarised): from 8 s (36 atoms, 12 k-points) to 49 s (45 atoms, 12 k-points) on 16 vCPUs, summing to 44 min.", "r²SCAN+U single point, 2 runs (27 atoms, 9 k-points, spin-polarised): 16 to 19 s each on 4 vCPUs (AMD EPYC).", "PBEsol+U single point, 2 runs (9 atoms, spin-polarised): 7 s (81 k-points) and 11 s (7×7×7 k-mesh) on 4 vCPUs (AMD EPYC).", "PBEsol+U relaxation (9 atoms, 81 k-points, spin-polarised, 5 steps): 9 s on 4 vCPUs (AMD EPYC).", "PBEsol+U single point with band energies, 2 runs (9 atoms, 7×7×7 k-mesh, spin-polarised): 18 s (bands at 21 k-points) and 23 s (bands at 67 k-points) on 4 vCPUs (AMD EPYC).", "PBEsol+U DFPT permittivity and Born charges with their ground state (9 atoms, 150 k-points, further k-points of its own for the field's response, spin-polarised): 22 s on 16 vCPUs (AMD EPYC).", "phono3py and FourPhonon, phonon Boltzmann transport with three-phonon scattering and randomly sampled four-phonon processes, after a fit of force constants to given forces (9 atoms, 1,331 three-phonon q-points): 5.4 min on 16 vCPUs (AMD EPYC).", "Together these used 13 vCPU-hours."]}}